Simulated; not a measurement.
{"formula": "Y3Ir2Zn9", "space_group": "Immm", "property": "optical response and colour of a metal", "method": {"name": "r²SCAN", "program": "dft", "known_error": "In our tests on 21 metals, its reflectance near 633 nm missed the measured one by 4 percentage points in the median, but by 19 to 28 in copper, TiN and AuAl₂, and in an earlier test by 38 in VN."}, "notes": ["The spectrum is that of independent particles, without local fields or spin–orbit coupling. The free electrons' damping isn't calculated, but taken as 0.1 eV. The transitions between bands are smeared by 0.1 eV, and their lifetimes, which would smooth peaks and dips, are left out.", "A reflectance is a flat surface's at normal incidence, and the colour is that of its mirror reflection in daylight. They and ε are means over polarisations. The film is free-standing and has that mean ε, and the sunlight is AM1.5G. The sphere is far smaller than the wavelength, and a value for a range is a mean over photon energy.", "The lowest plasmon is taken as the first energy at which ε₁ rises through zero with an ε₂ under 2, or under 5 if that zero is sharp. The strongest peak of energy loss can lie far higher. Over 8 eV ε₁ often grazes zero, so the plasmon can be many eV wide, and another zero could have counted. Its energy hasn't been tested against measurement."], "structure": {"cell": {"a": 4.243, "b": 8.874, "c": 12.785}, "sites": [["Y", "2a", 0, 0, 0], ["Y", "4i", 0, 0, 0.3081], ["Ir", "4h", 0, 0.1903, 0.5], ["Zn", "2d", 0.5, 0, 0.5], ["Zn", "8l", 0, 0.2788, 0.1266], ["Zn", "8l", 0, 0.3592, 0.3348]], "relaxed_in": "r²SCAN", "starting_structure": "a calculated one from the Alexandria database"}, "values": {"unscreened_plasma_energy_of_free_electrons_eV": 3.62, "least_unscreened_plasma_energy_over_polarisations_eV": 2.69, "polarisation_of_plasmon_and_onset": "along a", "lowest_plasmon_eV": 13.92, "interband_onset_eV": null, "reflectance_percent": {"450 nm": 49, "550 nm": 58, "633 nm": 65, "650 nm": 66}, "permittivity_at_633_nm": {"ε1": -9.7, "ε2": 16}, "interband_ε2": {"0.5 eV": 96, "0.75 eV": 54, "1 eV": 41, "1.25 eV": 34, "1.5 eV": 27, "2 eV": 15, "3 eV": 10, "5 eV": 6.7}, "plasmonic_quality_−ε1/ε2_at_633_nm": 0.62, "colour_CIELAB": {"L*": 81, "a*": 3, "b*": 8, "C*": 9}, "sunlight_absorbed_by_an_opaque_piece_percent": 36, "daylight_through_a_10_nm_film_percent": 32, "width_of_hyperbolic_range_eV": 0.0, "absorption_of_a_small_sphere_in_water_um2_per_um3": {"400 to 700 nm": 21, "700 to 1350 nm": 4.4}, "mean_interband_ε2_from_800_to_2500_nm": 46}, "ground_state": {"method": "r²SCAN", "program": "dft", "energy_above_hull_meV_per_atom": 33, "magnetic_order": "none"}, "notes_on_the_results": {"notes": ["The free electrons' plasma energy is 3.62 eV (4.3 along a, 2.7 along b and 3.6 along c). The plasmon is given for light polarised along a, where the crystal conducts best. That polarisation's ε₁ first rises through zero at 3.77 eV, but with an ε₂ of 6.1 that is too damped to count as a plasmon. The lowest zero that is sharp, or has little loss, is the plasmon at 13.92 eV.", "For light polarised along a, the ε₂ of the transitions between bands is already over 1 at 0.3 eV, the lowest energy that is looked at, so no onset is given. A clear window, in which it stays under 1 just above the plasmon, is looked for only where the plasmon lies under 5 eV.", "At 633 nm, by axis, ε is −14 + 14i along a, −6.7 + 19i along b and −8.9 + 14i along c. Depending on the polarisation, it reflects 71% along a, 60% along b and 64% along c, a contrast of 11 points.", "The absorption of a small sphere of it in water has no strong, clear peak between 0.5 and 5 eV, but rises to 69 μm² per μm³ by 5 eV. The sphere's plasmon needs ε₁ near −3.5 and a small ε₂.", "From 3.76 eV to 4.77 eV, ε₁ is negative for one polarisation and positive for another, and that is the widest of several such stretches. But to count as hyperbolic it has to be larger in size than ε₂ in both, and no such range is 0.05 eV wide. Within that stretch it comes nearest at 4.32 eV, where ε is 2.2 + 7.5i along a, −2.5 + 6.9i along b and 0.53 + 8.1i along c."]}, "run_times": {"this_property": ["r²SCAN single point with independent-particle optics (14 atoms, 288 k-points, 144-point k-mesh for the optics, 188 bands, k·p interpolation between the k-points): 2.7 min on 4 vCPUs (AMD EPYC)."]}}